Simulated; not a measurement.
{"formula": "Na3AgF6", "space_group": "P2_1/c", "property": "orbital make-up of the electronic states", "method": {"name": "r²SCAN, with Löwdin's projections of the states", "program": "our DFT code", "known_error": "In our tests on 61 crystals, our DFT code and VASP agreed within 0.05 eV on a centre and 1 point on a share nine times in ten, but another choice of orbitals often changes a share by 10 to 60% of itself, and typically moves a centre by 0.1 eV, or by 0.3 for an early metal's d and 0.7 for a metal's p."}, "notes": ["Our DFT code projects the states on free atoms' orbitals, made orthogonal by Löwdin's method, and our own script averages over energy, so counts and shares are approximate.", "A shell's centre is the mean energy of the middle 80% of its filled states, over all its element's atoms, and its marks are the means around their 10% and 90% points. Its count includes its share of the bonds, so a formally empty shell has one too.", "What a shell has below the lowest energy that is counted, as in the 2s bands of N, O and F, is left out, so its count can be short.", "Energies are from the valence-band top, and states are counted down to −12 eV. A shell may have gaps between its marks, so its centre is a mean and needn't be a level. Weight in a distant band can pull a mark far out, and the centre too.", "The shares of the highest filled and the lowest empty state are means over any states that are degenerate with them. Those within 0.3 eV can differ, since a flatter band nearby can outweigh that state.", "The rest of the states lies in shells that aren't named, such as most elements' outer s, or in no orbital, as between the atoms. Most metals' empty p shells aren't projected on, so their neighbours' counts and shares take in part of that weight.", "The remaining notes are on the crystal's structure and ground state.", "r²SCAN can choose the wrong magnetic order, or give one to a crystal that really has none."], "caution": "The crystal's structure or ground state is in some doubt; see the notes after the results.", "structure": {"cell": {"a": 5.559, "b": 5.849, "c": 9.681, "beta": 123.71}, "sites": [["Na", "2a", 0, 0, 0], ["Na", "4e", 0.2177, 0.0652, 0.7391], ["Ag", "2d", 0.5, 0, 0.5], ["F", "4e", 0.1373, 0.1822, 0.4418], ["F", "4e", 0.2397, 0.7098, 0.4168], ["F", "4e", 0.3985, 0.0719, 0.2628]], "relaxed_in": "r²SCAN", "starting_structure": "a calculated one from the Alexandria database"}, "values": {"filled_shells": {"Ag 4d": {"electrons_per_atom": 8.9, "centre_eV": -3.53, "lower_mark_eV": -5.3, "upper_mark_eV": -0.7}, "F 2p": {"electrons_per_atom": 5.7, "centre_eV": -2.23, "lower_mark_eV": -4.1, "upper_mark_eV": -1.1}}, "shares_within_0.3_eV_of_the_valence_band_top_percent": {"F 2p": 61, "Ag 4d": 37, "the rest": 2}, "shares_within_0.3_eV_of_the_conduction_band_bottom_percent": {"F 2p": 50, "Ag 4d": 48, "the rest": 3}, "shares_of_the_highest_filled_state_percent": {"F 2p": 62, "Ag 4d": 37, "the rest": 2}, "shares_of_the_lowest_empty_state_percent": {"F 2p": 48, "Ag 4d": 48, "the rest": 4}, "other_spins_edge_below_the_valence_band_top_eV": 0.84, "other_spins_edge_above_the_conduction_band_bottom_eV": 4.49, "top_and_bottom_have_opposite_spins": true}, "ground_state": {"method": "r²SCAN", "program": "our DFT code", "energy_above_hull_meV_per_atom": 23, "magnetic_order": "ferromagnetic"}, "notes_on_the_results": {"notes": ["The remaining notes are on the crystal's structure and ground state.", "Without a U, the gap in r²SCAN of a compound with moments on an open d shell can be several times too narrow."]}, "run_times": {"this_property": ["Our DFT code, r²SCAN single point with density of states (20 atoms, 75 k-points, 700-point k-mesh for the density of states, spin-polarised): 2.0 min on 16 vCPUs (Intel Xeon)."]}}